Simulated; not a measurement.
{"formula": "La6Mg23", "space_group": "Fm-3m", "property": "Bader charges", "method": {"name": "r²SCAN, with Bader's analysis of an all-electron density by linearised augmented plane waves (LAPW), on the structure that was relaxed by PAW", "program": "The DFT code, after a first analysis in the DFT code", "known_error": "LAPW is used since a first analysis by PAW showed a very flat density between the atoms. There a small change of the density can create, remove or multiply the electrons outside the atoms, and the DFT code warns that even a small error or strain can change an atom's charge by over 1 e. We give no figure for LAPW's own error, and these values are for one functional, one volume and one k-mesh, and for its default basis. A larger basis can still change or remove a faint maximum."}, "notes": ["Sites are numbered by element in the order of the structure's list, and are given only where an element's atoms differ by 0.05 e or more.", "A Bader charge is not an oxidation state: in a salt it's usually smaller, and in an alloy it also counts how the atoms share the space.", "Our own script averages the atoms' charges, and gives any maximum of the density on a bond between two like atoms of a non-metal or metalloid to those atoms.", "Electrons between the atoms, as in an electride, count as an atom's unless the density has a maximum there."], "values": {"mean_charges_e": {"La": 0.9, "Mg": -0.23}, "charges_of_unlike_sites_e": {"Mg1": 0.26, "Mg2": -0.04, "Mg3": 0.04, "Mg4": -0.7}, "mean_basin_volumes_Å3": {"La": 33.2, "Mg": 24.9}, "electrons_outside_the_atoms_per_formula_unit": 0.14}, "structure": {"cell": {"a": 14.581}, "sites": [["La", "24e", 0.296, 0, 0], ["Mg", "4a", 0, 0, 0], ["Mg", "24d", 0, 0.25, 0.25], ["Mg", "32f", 0.1217, 0.1217, 0.1217], ["Mg", "32f", 0.3273, 0.3273, 0.3273]], "relaxed_in": "r²SCAN", "starting_structure": "a calculated one from the Alexandria database"}, "ground_state": {"method": "r²SCAN", "program": "dft", "energy_above_hull_meV_per_atom": 22, "magnetic_order": "none"}, "notes_on_the_results": {"notes": ["The density has maxima away from the nuclei, whose 0.14 electrons per formula unit belong to no atom.", "Those maxima are faint: on the way to a nearby nucleus the density falls by at most 0.3%. The charges of a formula unit's atoms add up to the electrons outside the atoms, and so depend on them too.", "A run by PAW on the same build, with a cutoff of 700 eV, has 0.15 electrons per formula unit outside the atoms, and the same charges within 0.02 e."]}, "run_times": {"this_property": ["r²SCAN single point with Bader charges (29 atoms, 5×5×5 k-mesh): 51 s on 16 vCPUs (Intel Xeon).", "r²SCAN all-electron LAPW single point with Bader charges (29 atoms, 5×5×5 k-mesh): 2.4 min on 4 vCPUs (Intel Xeon).", "r²SCAN single point with Bader charges (29 atoms, 5×5×5 k-mesh, 700 eV cutoff): 5.6 min on 4 vCPUs (Intel Xeon).", "Together these used 45 vCPU-minutes."]}}